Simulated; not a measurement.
{"formula": "CdSnP2", "space_group": "I-42d", "property": "the gap and the moments in a hybrid functional", "method": {"name": "a hybrid functional, starting from the crystal as relaxed in r²SCAN+rVV10", "program": "dft", "settings": {"hybrid": "PBE0"}, "run_in": "PBE0", "as_run": ["The DFT code calculated the crystal as relaxed in r²SCAN+rVV10, with no atom moved, in PBE0, which has 25% exact exchange at every range, with the rest of exchange and correlation from PBE."], "in_general": "Bands and any moments are made self-consistent in the hybrid from the ground state's magnetic order, with atoms held and without spin–orbit coupling. The less a crystal screens, the more exact exchange it needs. In our tests against 125 nonmagnetic solids' measured gaps, HSE06 was mostly nearer where PBE0 gave under 5 eV, which averaged 0.5 too wide. PBE0 was nearer above. Beyond 6.5 eV both fell short. The DFT code gives the levels and the moments, and our own scripts find the band edges among them."}, "notes": ["The DFT code calculated the crystal as relaxed in r²SCAN+rVV10, with no atom moved, in PBE0, which has 25% exact exchange at every range, with the rest of exchange and correlation from PBE."], "values": {"band_gap_by_PBE0_in_eV": 1.8}, "structure": {"cell": {"a": 5.911, "c": 11.551}, "sites": [["Cd", "4a", 0, 0, 0], ["Sn", "4b", 0, 0, 0.5], ["P", "8d", 0.2571, 0.25, 0.125]], "relaxed_in": "r²SCAN+rVV10", "starting_structure": "a calculated one from the Materials Project"}, "notes_on_the_results": {"notes": ["Band gap (PBE0): 1.80 eV, direct, at Γ. r²SCAN+rVV10's own gap is 0.81 eV, and direct."]}, "run_times": {"this_calculation": ["PBE0 single point (8 atoms, 75 k-points): 18 s on 16 vCPUs (AMD EPYC)."]}}